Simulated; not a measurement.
{"formula": "Mg3Cu2", "space_group": "P4/mbm", "property": "optical response and colour of a metal", "method": {"name": "r²SCAN", "program": "dft", "known_error": "In our tests on 21 metals, its reflectance near 633 nm missed the measured one by 4 percentage points in the median, but by 19 to 28 in copper, TiN and AuAl₂, and in an earlier test by 38 in VN."}, "notes": ["The spectrum is that of independent particles, without local fields or spin–orbit coupling. The free electrons' damping isn't calculated, but taken as 0.1 eV. The transitions between bands are smeared by 0.1 eV, and their lifetimes, which would smooth peaks and dips, are left out.", "A reflectance is a flat surface's at normal incidence, and the colour is that of its mirror reflection in daylight. They and ε are means over polarisations. The film is free-standing and has that mean ε, and the sunlight is AM1.5G. The sphere is far smaller than the wavelength, and a value for a range is a mean over photon energy.", "r²SCAN puts the filled d bands of Cu too high, so any transitions from them begin too low, in a true metal by some tenths of an eV.", "The lowest plasmon is taken as the first energy at which ε₁ rises through zero with an ε₂ under 2, or under 5 if that zero is sharp. The strongest peak of energy loss can lie far higher. Over 8 eV ε₁ often grazes zero, so the plasmon can be many eV wide, and another zero could have counted. Its energy hasn't been tested against measurement."], "values": {"unscreened_plasma_energy_of_free_electrons_eV": 6.28, "least_unscreened_plasma_energy_over_polarisations_eV": 6.13, "polarisation_of_plasmon_and_onset": "none, as they are those of the mean ε", "lowest_plasmon_eV": 11.41, "interband_onset_eV": null, "reflectance_percent": {"450 nm": 84, "550 nm": 86, "633 nm": 87, "650 nm": 87}, "permittivity_at_633_nm": {"ε1": -27, "ε2": 12}, "interband_ε2": {"0.5 eV": 68, "0.75 eV": 73, "1 eV": 114, "1.25 eV": 44, "1.5 eV": 27, "2 eV": 11, "3 eV": 4.0, "5 eV": 2.3}, "plasmonic_quality_−ε1/ε2_at_633_nm": 2.3, "colour_CIELAB": {"L*": 94, "a*": 0, "b*": 1, "C*": 1}, "sunlight_absorbed_by_an_opaque_piece_percent": 15, "daylight_through_a_10_nm_film_percent": 25, "width_of_hyperbolic_range_eV": 0.0, "absorption_of_a_small_sphere_in_water_um2_per_um3": {"400 to 700 nm": 9.6, "700 to 1350 nm": 1.4}, "mean_interband_ε2_from_800_to_2500_nm": 67}, "structure": {"cell": {"a": 7.243, "c": 3.223}, "sites": [["Mg", "2a", 0, 0, 0], ["Mg", "4h", 0.1649, 0.6649, 0.5], ["Cu", "4g", 0.3733, 0.8733, 0]], "relaxed_in": "r²SCAN", "starting_structure": "a calculated one from the Alexandria database"}, "ground_state": {"method": "r²SCAN", "program": "dft", "energy_above_hull_meV_per_atom": 54, "magnetic_order": "none"}, "notes_on_the_results": {"notes": ["The free electrons' plasma energy is 6.28 eV (6.1 across c and 6.6 along c). With the transitions between bands, the lowest plasmon lies at 11.41 eV, where the mean ε₁ rises through zero and ε₂, with the free electrons' part, is 0.56.", "Up to 8 eV, the mean ε₂ of the transitions between bands has a local peak of 126 at 0.9 eV. It is already over 1 at 0.3 eV, the lowest energy that is looked at, so no onset is given. A clear window, in which it stays under 1 just above the plasmon, is looked for only where the plasmon lies under 5 eV.", "At 633 nm, depending on the polarisation, it reflects 86% across c and 88% along c, a contrast of 3 points by the unrounded values.", "The absorption of a small sphere of it in water has no strong, clear peak between 0.5 and 5 eV, but rises to 220 μm² per μm³ by 5 eV. The sphere's plasmon needs ε₁ near −3.5 and a small ε₂.", "From 0.76 eV to 0.85 eV, ε₁ is negative for one polarisation and positive for another. But to count as hyperbolic it has to be larger in size than ε₂ in both, and no such range is 0.05 eV wide. Within that stretch it comes nearest at 0.80 eV, where ε is 6.8 + 105i across c and −30 + 76i along c."]}, "run_times": {"this_property": ["r²SCAN single point with independent-particle optics (10 atoms, 350 k-points, 175-point k-mesh for the optics, 121 bands, k·p interpolation between the k-points): 84 s on 4 vCPUs (AMD EPYC)."]}}